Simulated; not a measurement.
{"film": "TiSi2", "face": "C54-TiSi₂(131)", "precursor": "Ti(CH3)2Cp2", "co_reactants": ["SiH3Cl"], "abbreviations": {"CpH": "cyclopentadiene, C5H6", "Cp": "cyclopentadienyl, C5H5"}, "about": "A calculated cycle of thermal atomic layer deposition (ALD), in growth on one face of the film itself, so it says nothing of nucleation on another material. Its values are calculated, and use a measurement only where they say so. The precursor and the process may never have been tried, and volatility wasn't calculated. * marks an adsorbed species, (g) a gas and (s) a solid. Formulas show which atoms are joined, and no multiple bonds.", "caveat": "In rev-vdW-DF2's tests of this slab with Cl, CO and an adatom, a finer k-mesh than the energies' moved an energy of adsorption by up to 0.01 eV (0.8%), a wider cell (where the site was the same) by 0.008 eV (0.5%), and more held layers by 0.01 eV (0.7%), where the percentages are of those energies' mean size. By rev-vdW-DF2's static energies this ending would take up more Si even at the film's Si-poor limit, so a lone fragment here binds to a face that would probably be partly covered. The film is taken to be this form of the crystal, though it may grow in another, or be amorphous.", "series": ["Thermal ALD on C54-TiSi₂(131) with SiH3Cl, in which the metal's precursor changes", "Thermal ALD on C54-TiSi₂(131) from Ti(CH3)2Cp2, in which the co-reactant changes", "Thermal ALD from Ti(CH3)2Cp2 and SiH3Cl, in which the film or its face changes"], "conditions": "Ti(CH3)2Cp2 at 10 Pa for 2 s, then SiH3Cl at 100 Pa for 10 s, each followed by 5 s in vacuum.", "method": {"slab": "The slab was cut from the crystal at rev-vdW-DF2's lattice (a = 4.805, b = 8.267, c = 8.541 Å), and is 7.5 Å thick, with its lowest 50% of atoms held and Si and Ti outermost. In rev-vdW-DF2 its surface energy is 10% above that of the lowest face that was tried, (111), at chemical potentials midway between those of the film's equilibria with its two neighbouring solids.", "dft": "Plane-wave PAW DFT in our DFT code. Each adsorbed fragment and each step was calculated alone on a slab about 11 to 14 Å wide. Learned potentials proposed poses and paths, and rev-vdW-DF2 gave the structures and the adsorbates' harmonic vibrations. r²SCAN+rVV10, optB88-vdW and RPBE are single points on those. optB88-vdW is close kin to rev-vdW-DF2, so their agreement shows little. RPBE has no dispersion, and can leave a molecule unbound on those structures, which acts as a false barrier to its landing, so its kinetics means little for bulky precursors.", "network": "The steps were listed by rule: the loss of each ligand, the scissions of small fragments, chosen transfers of H and of ligands, and the ways to volatile products. A step outside that list may be faster. A metal complex or silane that any of our cycles doses is taken only in the pose in which it lands, even where a step makes it on the face. Some have a form that is lower by 0.2 to about 2 eV, so such a step can be far too slow. A larger ligand breaks down only by the one or two routes that a rough search with the learned potential PET-MAD found easiest, and takes H in one order. That choice matters: for one Ru precursor, adding other cycles' carbon fragments cut the growth 7 to 600 times, and the precursor's own deposition thousands of times.", "rates": "Harmonic transition-state theory, on the adsorbates' own modes less a saddle's lowest, with those under 50 cm⁻¹ raised to that, and ideal gases with their full entropy. There's no tunnelling, and equivalent paths count once. Diffusion and a molecule's landing in its adsorbed state are assumed to have no barrier. An atom joins or leaves a solid, with no barrier, as a bare adatom. On a flat face a lone one usually lies well above the solid, so the last ligand may leave more easily at a real step or island. A metal atom can also do so with one of the face's O, as at a kink, and in a further run with one halogen. Either can give etching, which may or may not be real. Where DFT's layers of a compound film's own elements, or of Al or Zn, gather into islands, atoms also pass straight between those and the solids, which can speed etching as well as growth, though a step's values are a lone adatom's. Other atoms first have to leave theirs.", "simulation": "Our own mean-field rate equations, with 15 sites a nm² and nothing fitted to measurements, ran from the clean face for up to 100 cycles. Residues can go on building up for thousands, so even a growth that isn't marked as still changing may later fall, or stop. By-products never return, one with a metal, Si or B but no C or H leaves no faster than its vapour pressure in that functional allows (where it isn't also a reactant, and the calculated solids and 100 Pa of O2 can make it up; RPBE's is often many powers of ten above the others', and can give false etching), and the face keeps its structure. In a cycle, residues stay on top and block the face, and a solid that their chemical potentials favour is only noted. The precursor was also run by itself, on the steps that all its cycles on this face share, and once more with its metal's carbides, nitrides, oxides and phosphides free to grow and one atomic layer of the film within reach. Any carbon of its own can also become graphite, with no barrier, in a third such run, and in no other. In those three its own O, and its N except on a nitride, are crowded as its other fragments are. No other solid has a surface of its own, so the model can miss the growth of an oxide that ends a real window. The cycles ended sooner only where they repeated exactly, or were very slow to integrate. Any others are marked as still changing if their deposit varied by over 5% plus 0.005 atoms a nm² in the last 30, unless they swing. A swing's mean can depend on the time steps. The metal and each calculated compound of the film's two elements can grow, with no barrier to nucleation or to mixing, though a bare metal atom reaches a compound only through its pure solid, and one atomic layer of the earlier film can react in each cycle, or in the whole of a reactant's run by itself. Many windows rest on that depth. Si or B that nothing takes up stays adsorbed, so its dose limits itself by assumption. Bare foreign adatoms that are under 1e-20 a site name no solid, unless the face also holds islands of them, or bare carbon chains.", "crowding": "A fragment's binding weakens as in DFT's layers of it, or of one with the same two or more atoms other than H, and steeply beyond the densest, which a small cell can make too sharp for a large ligand. Any other, and NH3, is raised by the layer's spreading pressure times its van der Waals footprint, and if it's volatile by at most its binding. Any attraction in DFT's layers is left out, unless single atoms gather into islands. A gas with a calculated vapour pressure counts as volatile above 1e-4 Pa, a sharp switch that can itself start or stop the growth. Only this cycle's own layers lend their curves, so another cycle on this face may crowd the same fragment differently. A molecule that may lie on top of the layer takes almost no room, so one that evaporates slowly can pile up past a layer. A metal complex's saddle is raised as its reactants are, and any other by the mean of its two sides. There are no hydrogen bonds between unlike species, so NH3 and H2O are hindered too much. In 5678 of our rev-vdW-DF2 calculations of a fragment or a saddle in a layer of another, made after this rule was chosen, the mean rise was 0.52 eV, and 0.80 eV by this rule, whose mean error was 0.50 eV (77% of the rises' mean size). 40% of those layers were of O, CO, Cl or F, and 75% on pure metals. A full layer can jam, since a step's products need their whole size in it, which can give a false lack of growth. Growth can be very sensitive to those sizes: making one residue 7% smaller cut one cycle's a hundredfold, and giving fragments that differ only in H their own sizes, in place of one, moved some onsets by over 200 K, in several functionals alike. The model also assumes that H crowds only H, that bare metal atoms crowd only each other, that a co-reactant's own O, N, halogen, Si, B, Al or Zn species crowd only each other (but for O beside a halide or oxide precursor), and that all the rest crowd each other. In DFT's layers those groups do crowd each other. The assumption stands in for a real layer's defects and for reactions on top of it, so the groups' amounts can add up to more than a real face holds. One further run has a single group. Where a layer was calculated in two cells, and its lone fragment binds more strongly in the wider one than in the narrower, that gain is left out, as is any smaller repulsion."}, "checks_against_measurements": ["This model missed our pass mark against published processes (70% of each outcome right, and temperatures within 50 K, better than guessing their median and 75% in order). So did an earlier version, whose cases guided its changes. It ran at its own doses, on flat faces, and is fitted to no case, but wasn't built blind to any. Growth counted, self-limited or not, at any temperature that the paper tried, unless one foreign solid stayed favoured. The figures are rev-vdW-DF2's. Its new cases are too few for a pass. Of 6 processes that grew the metal, it grew it in 3, but all of those are just old cases with one more dose. In 6 that grew an oxide or a nitride, it grew no metal, but nothing else either. For 7 precursors, its temperatures of decomposition were a mean 219 K from the published ones (42% of the absolute temperature; +162 K with its sign), or 120 K (23%; +40 K) if their carbon can become graphite, against 85 K for guessing their median. Many of the published ones are only upper bounds, and one is disputed. On the old cases, which are no test of the changes, it grew the metal in 19 of the 24 that did (RPBE in 4, and rev-vdW-DF2 in 2 if every adsorbate crowds every other), and wrongly in 3 of the 11 that didn't. It was off by 78 K (16%; +58 K) in 18 lowest reported temperatures of growth, against 47 K for guessing, and by 267 K (50%; +255 K) in 8 of decomposition, or 126 K (24%; +37 K) with graphite, against 86 K. Temperatures outside 50 to 650 °C count as those ends, and without graphite 9 of the 15 precursors didn't decompose below 650 °C. Most of the processes that grew the metal burn the ligands of Ru, Rh or Ir, and none confirms the model's growth from a chloride, or of a silicide or an aluminide.", "The model also missed our pass mark on published processes for Co, Cu, Ni, Pt, W and four nitrides, with no silicide or aluminide among them. They were listed beforehand, but the model was then changed after runs on closely related cycles, and a few weren't calculated. In rev-vdW-DF2 it grew the metal in 13 of 15 that did (7 if every adsorbate crowds every other, and 4 in RPBE), though two of those were only a Cu precursor's own decomposition. The count stayed at 13 until more of nitrogen's steps were added, which made it 14, but that came after these results had been seen, so the gain is no test. It grew the metal in just 2 of 12 more that had been set aside as poorer tests. It grew a conducting nitride in 2 of 10 that did, and only from 450 °C. Of 28 that gave an oxide, another nitride or nothing, it wrongly grew the conductor in 11 (4 with that crowding), and nothing in 14. With O₂ or O₃ as the only co-reactant, all 12 processes of Co, Cu, Ni and W really gave oxides, but it gave the metal in 7. It was off by a mean 122 K (23% of the absolute temperature; +89 K with its sign) in 11 lowest reported temperatures of growth, most of all on the nitrides, against 79 K for guessing their median. In 11 temperatures of decomposition, many only bounds and none on Cu or Ni, it was off by 264 K (51%; +264 K), or 135 K (26%; +84 K) with graphite, against 66 K. Those figures count as 650 °C the 2 that didn't grow below that, and the 7 that didn't decompose (1 with graphite).", "Against the tabulated enthalpies of 26 whole reactions of 12 precursors (halides, carbonyls and RuO₄), for each molecule of precursor, the mean absolute error was 1.57 eV (47% of the mean size) in rev-vdW-DF2, 1.59 (47%) in r²SCAN+rVV10, 1.94 (57%) in optB88-vdW and 1.76 (52%) in RPBE. Every one was too far uphill in every method, so the methods' spread doesn't show this error. VASP repeated three of them in all but RPBE, and was a further 0.05 to 0.36 eV uphill (2% to 13% of the error). In rev-vdW-DF2, 93 differences between them of over 0.3 eV (5.1 on average) were 15% off, and 95% had the right sign. So rev-vdW-DF2 missed our pass mark (0.5 eV and 15%). For 3 that burn two precursors' ligands, the mean absolute error was 5.53 eV (8.9% of the mean size) in rev-vdW-DF2, 4.46 (7.1%) in r²SCAN+rVV10, 5.67 (9.1%) in optB88-vdW and 4.88 (7.8%) in RPBE. So rev-vdW-DF2 missed our pass mark (the same).", "Against 15 barriers of small molecules on Ru, Rh, Ir and NiAl, derived from measurements (three are those of functionals that match molecular beams, one of them RPBE), the mean absolute error was 0.41 eV (46% of the mean size) in rev-vdW-DF2, 0.50 (55%) in r²SCAN+rVV10, 0.35 (39%) in optB88-vdW and 0.16 (18%) in RPBE. On average rev-vdW-DF2 put the 7 from the gas 0.56 eV (77%) too low, the 5 splittings on the surface 0.29 eV (31%) too low and the 3 recombinations 0.28 eV (22%) too high. In rev-vdW-DF2, 29 differences between them of over 0.2 eV (0.87 on average) were 58% off, and 86% had the right sign. So rev-vdW-DF2 missed our pass mark (0.2 eV and 25%, with differences under 50% off and 85% right in sign). RPBE met it. Trends between faces are barely tested. No measured case had a halogen, a precursor or a large ligand, or was on Mo or a silicide.", "Against 9 binding energies of H, O and small molecules on Ru, Rh and Ir, derived from measurements, the mean absolute error was 0.33 eV (29% of the mean size) in rev-vdW-DF2, 0.49 (43%) in r²SCAN+rVV10, 0.33 (29%) in optB88-vdW and 0.29 (25%) in RPBE. In rev-vdW-DF2, all of them were too strong. RPBE's error is mostly that of NH₃ and two alkanes, which it binds too weakly or not at all. In rev-vdW-DF2, 7 differences between them of over 0.2 eV (0.61 on average) were 25% off, and 100% had the right sign. So rev-vdW-DF2 missed our pass mark (0.2 eV and 25%, with differences under 50% off and 85% right in sign). Trends between faces are barely tested. No measured case had a halogen, a precursor or a large ligand, or was on Mo or a compound."], "this_network": {"fragments": 96, "steps": {"with a saddle": 129, "with no saddle on their lowest proposed path": 3, "with an estimated top": 6, "dropped, since a fragment of theirs falls apart by itself": 2, "left out for want of a value": 1}, "layers": 14, "left_out": ["SiCl* + H* → HCl* + Si*"]}, "how_steps_are_given": "Each functional's list is the reaction energy and the barrier (electronic, in eV), and log10 of the rate constant per second at 200, 300 and 400 °C. All are for the bare face, and count from reactants that lie apart, so crowding changes them. A rate is the constant times each reactant's coverage, and a landing's is for one site at its dose's pressure. The bonds and the prefactor are rev-vdW-DF2's, and the prefactor goes with the electronic barrier at 300 °C. The lists of fastest steps rank only scissions, chosen transfers and desorption, and not additions or most other reverse steps, which may be faster.", "cycle": {"simulation": "rev-vdW-DF2's at 400 °C", "outcome": "no growth of TiSi2, with solid SiC favoured", "route": "A closed route for one unit of film, which doesn't run at any useful rate. It's pieced together from the commonest steps in any of that simulation's cycles, with a preference for taking up a co-reactant and for ordinary by-products.", "net": {"reaction": "Ti(CH3)2Cp2(g) + 4 SiH3Cl(g) → TiSi2(s) + 2 SiCl2(g) + 5 C2H4(g) + 2 CH4(g)", "electronic energy, and free energy at 200, 300 and 400 °C with each gas at 1 bar, in eV": {"rev-vdW-DF2": [0.87, -1.65, -2.28, -2.88], "r²SCAN+rVV10": [1.64, -0.88, -1.51, -2.11], "optB88-vdW": [1.25, -1.27, -1.89, -2.5], "RPBE": [-0.2, -2.72, -3.34, -3.95]}, "agreement": "The functionals agree on the sign at 300 °C, where they differ by up to 1.83 eV, or 81% of its mean size.", "by_other_methods": {"about": "Enthalpy at 298 K, partly from measurement. The gases and the solid's free atoms are in each method, in Gaussians, with rev-vdW-DF2's vibrations. The atoms condense by their elements' measured enthalpies of sublimation (CRC Handbook, 2000), and a compound forms from its elements in rev-vdW-DF2. It has no spin–orbit coupling, whose lowering of a heavy atom would put deposition further downhill. No rate or simulation uses it. Against the tabulated enthalpies of 12 reductions of gaseous halides and oxides by H₂, the mean absolute error was 0.46 eV (20% of the mean size) in ωB97M-V, 0.55 (23%) in ωB97M(2) and 0.35 (15%) in CCSD(T). So ωB97M-V missed our pass mark (0.5 eV and 15%). On the 26 reactions by which the slabs' methods were checked, the mean absolute error was 0.72 eV (21% of the mean size) in ωB97M-V, 0.85 (25%) in ωB97M(2) and 0.32 (9.4%) in CCSD(T). On the 3 that burn ligands, the mean absolute error was 1.68 eV (2.7% of the mean size) in ωB97M-V, 1.68 (2.7%) in ωB97M(2) and 0.32 (2.1%) in CCSD(T) (on the 1 that gave a value). No scored case had Rh or Ir.", "enthalpy_at_25_°C_eV": {"CCSD(T)": 1.34, "ωB97M-V": 0.77, "ωB97M(2)": 1.4}}}, "doses": [{"dose": "Ti(CH3)2Cp2", "sum": "Ti(CH3)2Cp2(g) + 3 C2* + 2 Si* → TiSi2(s) + 2 cyclo[CCCHCHCH]* + 2 CCHC* + 2 CH4(g)", "steps": [{"step": "Ti(CH3)2Cp2(g) → Ti(CH3)2Cp2*", "rev-vdW-DF2": [-1.87, 0.0, 3.7, 3.7, 3.7], "r²SCAN+rVV10": [-1.99, 0.0, 3.7, 3.7, 3.7], "optB88-vdW": [-1.94, 0.0, 3.7, 3.7, 3.7], "RPBE": [-0.45, 0.0, 3.0, 2.3, 1.9]}, {"step": "Ti(CH3)2Cp2* → Ti(CH3)Cp2* + CH3*", "rev-vdW-DF2": [-1.23, 0.45, 9.3, 10.1, 10.6], "r²SCAN+rVV10": [-1.17, 0.33, 10.6, 11.2, 11.6], "optB88-vdW": [-1.11, 0.39, 10.0, 10.7, 11.1], "RPBE": [-0.49, 0.11, 13.0, 13.1, 13.1], "bonds_at_the_saddle": "Ti–C 3.60 Å", "log10_prefactor": 14.1}, {"step": "Ti(CH3)Cp2* → Ti(CH3)(Cp)* + (Cp)*", "rev-vdW-DF2": [-1.5, 0.17, 11.1, 11.5, 11.7], "r²SCAN+rVV10": [-1.54, 0.14, 11.5, 11.7, 11.9], "optB88-vdW": [-1.46, 0.15, 11.3, 11.6, 11.8], "RPBE": [-1.6, 0.08, 12.0, 12.2, 12.3], "bonds_at_the_saddle": "Ti–C 2.86 Å", "log10_prefactor": 12.9}, {"step": "Ti(CH3)(Cp)* → Ti(Cp)* + CH3*", "rev-vdW-DF2": [0.67, 1.04, 2.2, 4.1, 5.5], "r²SCAN+rVV10": [0.58, 1.16, 1.0, 3.1, 4.6], "optB88-vdW": [0.65, 1.04, 2.2, 4.1, 5.4], "RPBE": [0.54, 1.05, 2.1, 4.1, 5.4], "bonds_at_the_saddle": "Ti–C 3.96 Å", "log10_prefactor": 13.3}, {"step": "C2* → 2 C*", "rev-vdW-DF2": [0.7, 1.68, -4.4, -1.4, 0.8], "r²SCAN+rVV10": [0.61, 1.81, -5.9, -2.6, -0.2], "optB88-vdW": [0.44, 1.49, -2.4, 0.3, 2.2], "RPBE": [0.84, 1.74, -5.1, -1.9, 0.4], "bonds_at_the_saddle": "C–C 2.20 Å", "log10_prefactor": 13.4}, {"step": "Ti(Cp)* → Ti(cyclo[CCHCHCHCH])* + H*", "rev-vdW-DF2": [0.33, 0.92, 4.3, 5.8, 6.8], "r²SCAN+rVV10": [1.05, 2.9, 4.7, 5.9], "optB88-vdW": [0.41, 0.97, 3.8, 5.4, 6.5], "RPBE": [0.66, 1.04, 3.1, 4.8, 6.0], "bonds_at_the_saddle": "C–H 1.71 Å", "log10_prefactor": 13.9}, {"step": "Ti(cyclo[CCHCHCHCH])* → Ti* + cyclo[CCHCHCHCH]*", "note": "Its top is the highest of several saddles.", "rev-vdW-DF2": [0.44, 1.86, -6.2, -2.8, -0.4], "r²SCAN+rVV10": [0.49, 1.84, -6.0, -2.6, -0.2], "optB88-vdW": [0.42, 1.77, -5.2, -2.0, 0.3], "RPBE": [0.55, 1.83, -5.9, -2.5, -0.1], "bonds_at_the_saddle": "Ti–C 3.77 Å", "log10_prefactor": 13.6}, {"step": "Ti* → Ti(s)", "reaction_energy_eV": {"rev-vdW-DF2": -0.28, "r²SCAN+rVV10": -0.21, "optB88-vdW": -0.27, "RPBE": -0.27}}, {"step": "1/2 Ti(s) + Si* → 1/2 TiSi2(s)", "times": "2", "reaction_energy_eV": {"rev-vdW-DF2": -0.21, "r²SCAN+rVV10": -0.22, "optB88-vdW": -0.13, "RPBE": -0.18}}, {"step": "Ti(Cp)* + (Cp)* → TiCp2*", "rev-vdW-DF2": [0.14, 0.88, 2.7, 4.3, 5.4], "r²SCAN+rVV10": [0.23, 1.07, 0.6, 2.6, 4.0], "optB88-vdW": [0.17, 0.86, 2.8, 4.5, 5.6], "RPBE": [0.41, 1.01, 1.3, 3.2, 4.5], "bonds_at_the_saddle": "Ti–C 3.44 Å", "log10_prefactor": 12.1}, {"step": "TiCp2* → Ti(cyclo[CCHCHCHCH])(Cp)* + H*", "rev-vdW-DF2": [0.03, 0.88, 4.8, 6.2, 7.2], "r²SCAN+rVV10": [0.04, 0.93, 4.3, 5.8, 6.8], "optB88-vdW": [0.02, 0.93, 4.3, 5.8, 6.8], "RPBE": [0.04, 0.94, 4.1, 5.6, 6.7], "bonds_at_the_saddle": "C–H 1.61 Å", "log10_prefactor": 13.9}, {"step": "Ti(cyclo[CCHCHCHCH])(Cp)* → Ti(Cp)* + cyclo[CCHCHCHCH]*", "rev-vdW-DF2": [-0.05, 0.58, 6.6, 7.7, 8.5], "r²SCAN+rVV10": [-0.15, 0.6, 6.4, 7.5, 8.3], "optB88-vdW": [-0.04, 0.63, 6.1, 7.3, 8.1], "RPBE": [-0.14, 0.48, 7.7, 8.6, 9.2], "bonds_at_the_saddle": "Ti–C 3.05 Å", "log10_prefactor": 12.8}, {"step": "cyclo[CCHCHCHCH]* → cyclo[CCCHCHCH]* + H*", "times": "2", "rev-vdW-DF2": [0.05, 0.95, 4.8, 6.3, 7.3], "r²SCAN+rVV10": [0.01, 0.94, 4.9, 6.4, 7.4], "optB88-vdW": [0.09, 1.03, 3.9, 5.5, 6.7], "RPBE": [0.23, 1.13, 2.9, 4.7, 6.0], "bonds_at_the_saddle": "C–H 1.44 Å", "log10_prefactor": 14.6}, {"step": "C2* + H* → CHC*", "times": "2", "rev-vdW-DF2": [-0.15, 0.78, 5.1, 6.6, 7.6], "r²SCAN+rVV10": [-0.16, 0.83, 4.6, 6.1, 7.2], "optB88-vdW": [-0.17, 0.81, 4.7, 6.2, 7.3], "RPBE": [-0.21, 0.79, 5.0, 6.5, 7.5], "bonds_at_the_saddle": "C–H 1.62 Å", "log10_prefactor": 13.4}, {"step": "CHC* + C* → CCHC*", "times": "2", "rev-vdW-DF2": [-0.67, 0.82, 3.7, 5.3, 6.4], "r²SCAN+rVV10": [-0.6, 0.92, 2.6, 4.4, 5.6], "optB88-vdW": [-0.59, 0.88, 3.1, 4.8, 6.0], "RPBE": [-0.82, 0.77, 4.3, 5.7, 6.8], "bonds_at_the_saddle": "C–C 2.12 Å", "log10_prefactor": 12.5}, {"step": "CH3* + H* → CH4*", "times": "2", "rev-vdW-DF2": [-0.33, 0.63, 7.4, 8.5, 9.3], "r²SCAN+rVV10": [-0.35, 0.66, 7.1, 8.3, 9.1], "optB88-vdW": [-0.35, 0.63, 7.4, 8.5, 9.4], "RPBE": [0.54, 8.4, 9.3, 10.0], "bonds_at_the_saddle": "C–H 1.75 Å", "log10_prefactor": 14.1}, {"step": "CH4* → CH4(g)", "times": "2", "rev-vdW-DF2": [0.44, 0.44, 9.9, 10.6, 11.0], "r²SCAN+rVV10": [9.2, 10.0, 10.5], "optB88-vdW": [0.46, 0.46, 9.8, 10.4, 10.9], "RPBE": [0.04, 0.04, 13.0, 13.1, 13.1], "log10_prefactor": 14.5}]}, {"dose": "SiH3Cl", "sum": "2 cyclo[CCCHCHCH]* + 4 SiH3Cl(g) + 2 CCHC* → 2 SiCl2(g) + 5 C2H4(g) + 3 C2* + 2 Si*", "steps": [{"step": "cyclo[CCCHCHCH]* → CCHCHCHC*", "times": "2", "rev-vdW-DF2": [0.48, 1.59, -2.8, 0.1, 2.1], "r²SCAN+rVV10": [0.45, 1.65, -3.4, -0.4, 1.7], "optB88-vdW": [0.42, 1.56, -2.5, 0.3, 2.3], "RPBE": [0.53, 1.6, -2.9, 0.0, 2.0], "bonds_at_the_saddle": "C–C 2.03 Å", "log10_prefactor": 14.1}, {"step": "CCHCHCHC* → CHCHCHC* + C*", "times": "2", "rev-vdW-DF2": [0.32, 1.74, -4.6, -1.5, 0.7], "r²SCAN+rVV10": [0.25, 1.85, -5.8, -2.4, -0.1], "optB88-vdW": [0.25, 1.71, -4.2, -1.2, 1.0], "RPBE": [0.42, 1.89, -6.2, -2.8, -0.4], "bonds_at_the_saddle": "C–C 2.35 Å", "log10_prefactor": 13.8}, {"step": "CHCHCHC* → CCHCHC* + H*", "times": "2", "rev-vdW-DF2": [0.52, 1.0, 3.7, 5.4, 6.6], "r²SCAN+rVV10": [0.62, 1.13, 2.3, 4.2, 5.5], "optB88-vdW": [0.52, 1.06, 3.1, 4.9, 6.1], "RPBE": [0.6, 1.09, 2.7, 4.5, 5.8], "bonds_at_the_saddle": "C–H 1.61 Å", "log10_prefactor": 14.2}, {"step": "CCHCHC* → CHCHC* + C*", "times": "2", "rev-vdW-DF2": [0.52, 1.6, -3.3, -0.4, 1.6], "r²SCAN+rVV10": [0.39, 1.67, -4.0, -1.0, 1.1], "optB88-vdW": [0.39, 1.52, -2.5, 0.2, 2.2], "RPBE": [0.56, 1.71, -4.5, -1.4, 0.8], "bonds_at_the_saddle": "C–C 2.43 Å", "log10_prefactor": 13.6}, {"step": "SiH3Cl(g) → SiH3Cl*", "times": "4", "rev-vdW-DF2": [-1.58, 0.0, 5.0, 5.0, 4.9], "r²SCAN+rVV10": [-1.61, 0.0, 5.0, 5.0, 4.9], "optB88-vdW": [-1.51, 0.0, 5.0, 5.0, 4.9], "RPBE": [-0.7, 0.0, 5.0, 5.0, 4.9]}, {"step": "CHCHC* → CCHC* + H*", "times": "2", "rev-vdW-DF2": [0.26, 0.92, 4.6, 6.1, 7.2], "r²SCAN+rVV10": [0.33, 1.04, 3.4, 5.1, 6.3], "optB88-vdW": [0.27, 0.98, 4.0, 5.6, 6.7], "RPBE": [0.34, 1.03, 3.5, 5.2, 6.4], "bonds_at_the_saddle": "C–H 1.66 Å", "log10_prefactor": 14.2}, {"step": "CCHC* → CHC* + C*", "times": "4", "rev-vdW-DF2": [0.67, 1.49, -1.9, 0.9, 2.8], "r²SCAN+rVV10": [0.6, 1.52, -2.1, 0.6, 2.6], "optB88-vdW": [0.59, 1.47, -1.6, 1.1, 2.9], "RPBE": [0.82, 1.59, -2.9, 0.0, 2.1], "bonds_at_the_saddle": "C–C 2.12 Å", "log10_prefactor": 14.0}, {"step": "SiH3Cl* → SiH2Cl* + H*", "times": "4", "rev-vdW-DF2": [-0.27, 0.02, 13.0, 13.1, 13.1], "r²SCAN+rVV10": [-0.38, 0.01, 13.0, 13.1, 13.1], "optB88-vdW": [-0.2, 0.03, 13.0, 13.0, 13.0], "RPBE": [-0.37, 0.01, 13.0, 13.1, 13.1], "bonds_at_the_saddle": "Si–H 1.91 Å", "log10_prefactor": 13.2}, {"step": "SiH2Cl* → SiHCl* + H*", "times": "4", "rev-vdW-DF2": [-0.27, 0.35, 10.2, 10.8, 11.2], "r²SCAN+rVV10": [-0.26, 0.39, 9.8, 10.4, 10.9], "optB88-vdW": [-0.25, 0.38, 9.9, 10.5, 10.9], "RPBE": [-0.1, 0.35, 10.2, 10.8, 11.2], "bonds_at_the_saddle": "Si–H 2.16 Å", "log10_prefactor": 13.9}, {"step": "SiHCl* → SiCl* + H*", "times": "4", "note": "In DFT further bonds parted beyond its top.", "rev-vdW-DF2": [0.33, 0.37, 9.5, 10.2, 10.6], "r²SCAN+rVV10": [0.37, 0.49, 8.3, 9.2, 9.8], "optB88-vdW": [0.33, 0.38, 9.4, 10.1, 10.5], "RPBE": [0.2, 0.4, 9.2, 9.9, 10.4], "bonds_at_the_saddle": "Si–H 2.22 Å", "log10_prefactor": 13.4}, {"step": "SiCl* → Cl* + Si*", "times": "2", "rev-vdW-DF2": [-1.02, 0.01, 12.1, 12.1, 12.1], "r²SCAN+rVV10": [-0.97, 0.02, 12.0, 12.0, 12.0], "optB88-vdW": [-1.07, 0.01, 12.1, 12.1, 12.1], "RPBE": [-0.91, 0.02, 12.0, 12.0, 12.1], "bonds_at_the_saddle": "Si–Cl 2.11 Å", "log10_prefactor": 12.2}, {"step": "SiCl* + Cl* → SiCl2*", "times": "2", "rev-vdW-DF2": [0.21, 0.23, 9.3, 9.7, 10.0], "r²SCAN+rVV10": [0.21, 0.23, 9.2, 9.7, 10.0], "optB88-vdW": [0.27, 0.27, 8.8, 9.3, 9.7], "RPBE": [0.42, 0.43, 7.2, 8.0, 8.5], "bonds_at_the_saddle": "Si–Cl 2.56 Å", "log10_prefactor": 11.7}, {"step": "SiCl2* → SiCl2(g)", "times": "2", "rev-vdW-DF2": [3.43, 3.43, -18.3, -12.2, -7.9], "r²SCAN+rVV10": [3.86, 3.86, -23.0, -16.0, -11.1], "optB88-vdW": [3.34, 3.34, -17.4, -11.4, -7.2], "RPBE": [2.53, 2.53, -8.8, -4.3, -1.1], "log10_prefactor": 18.0}, {"step": "2 C* → C2*", "times": "4", "rev-vdW-DF2": [-0.7, 0.98, 2.5, 4.3, 5.5], "r²SCAN+rVV10": [-0.61, 1.2, 0.1, 2.3, 3.9], "optB88-vdW": [-0.44, 1.04, 1.8, 3.7, 5.0], "RPBE": [-0.84, 0.9, 3.3, 5.0, 6.1], "bonds_at_the_saddle": "C–C 2.20 Å", "log10_prefactor": 12.9}, {"step": "C2* + H* → CHC*", "values": "as above"}, {"step": "CHC* + H* → CH2C*", "times": "5", "rev-vdW-DF2": [-0.49, 0.59, 6.8, 7.9, 8.7], "r²SCAN+rVV10": [-0.53, 0.59, 6.7, 7.9, 8.7], "optB88-vdW": [-0.55, 0.59, 6.8, 7.9, 8.7], "RPBE": [-0.68, 0.53, 7.4, 8.5, 9.2], "bonds_at_the_saddle": "C–H 1.72 Å", "log10_prefactor": 13.1}, {"step": "CH2C* + H* → CH2CH*", "times": "5", "rev-vdW-DF2": [-0.22, 0.53, 8.0, 8.9, 9.6], "r²SCAN+rVV10": [-0.28, 0.55, 7.8, 8.8, 9.5], "optB88-vdW": [-0.22, 0.58, 7.5, 8.5, 9.3], "RPBE": [-0.25, 0.54, 7.9, 8.9, 9.5], "bonds_at_the_saddle": "C–H 1.68 Å", "log10_prefactor": 13.6}, {"step": "CH2CH* + H* → C2H4*", "times": "5", "rev-vdW-DF2": [0.0, 0.85, 3.7, 5.3, 6.5], "r²SCAN+rVV10": [-0.04, 0.91, 3.1, 4.8, 6.1], "optB88-vdW": [-0.01, 0.86, 3.6, 5.3, 6.4], "RPBE": [-0.16, 0.77, 4.5, 6.0, 7.0], "bonds_at_the_saddle": "C–H 1.52 Å", "log10_prefactor": 12.8}, {"step": "C2H4* → C2H4(g)", "times": "5", "rev-vdW-DF2": [1.35, 1.35, 3.5, 5.9, 7.6], "r²SCAN+rVV10": [1.51, 1.51, 1.8, 4.5, 6.4], "optB88-vdW": [1.31, 1.31, 4.0, 6.3, 7.9], "RPBE": [0.65, 0.65, 11.0, 12.1, 12.8], "log10_prefactor": 17.8}]}]}, "competing_reactions": {"fastest_steps_of_each_reactant_and_ligand": {"Ti(CH3)2Cp2*": [{"step": "Ti(CH3)2Cp2* → Ti(CH3)Cp2* + CH3*", "values": "as above"}, {"step": "Ti(CH3)2Cp2* + H* → Ti(CH3)2(Cp)* + CpH*", "note": "Its top isn't a converged saddle, but is held where a learned potential's was.", "rev-vdW-DF2": [-1.42, 6.8, 7.7, 8.3], "r²SCAN+rVV10": [-1.38, 0.47, 7.1, 8.0, 8.6], "optB88-vdW": [-1.24, 6.7, 7.6, 8.3], "RPBE": [-0.69, 6.7, 7.6, 8.3], "log10_prefactor": 12.1}, {"step": "Ti(CH3)2Cp2* → Ti(CH2)(CH3)Cp2* + H*", "rev-vdW-DF2": [-0.13, 0.77, 5.5, 6.7, 7.5], "r²SCAN+rVV10": [0.02, 0.83, 4.9, 6.2, 7.1], "optB88-vdW": [0.08, 0.81, 5.1, 6.4, 7.3], "RPBE": [1.11, 1.11, 1.7, 3.3, 4.5], "bonds_at_the_saddle": "C–H 1.80 Å", "log10_prefactor": 13.5}, {"step": "Ti(CH3)2Cp2* → Ti(CH3)2Cp2(g)", "rev-vdW-DF2": [1.87, 1.87, -1.4, 2.0, 4.3], "r²SCAN+rVV10": [1.99, 1.99, -2.7, 0.9, 3.4], "optB88-vdW": [1.94, 1.94, -2.2, 1.3, 3.7], "RPBE": [0.45, 0.45, 13.0, 13.1, 13.1], "log10_prefactor": 18.4}], "SiH3Cl*": [{"step": "SiH3Cl* → SiH2Cl* + H*", "values": "as above"}, {"step": "SiH3Cl* → SiH3* + Cl*", "rev-vdW-DF2": [-1.11, 0.21, 10.6, 11.0, 11.2], "r²SCAN+rVV10": [-1.25, 0.2, 10.7, 11.0, 11.3], "optB88-vdW": [-1.12, 0.19, 10.8, 11.1, 11.4], "RPBE": [-1.19, 0.2, 10.6, 11.0, 11.3], "bonds_at_the_saddle": "Si–Cl 3.07 Å", "log10_prefactor": 12.8}, {"step": "SiH3Cl* → SiH3Cl(g)", "rev-vdW-DF2": [1.58, 1.58, -0.1, 2.8, 4.7], "r²SCAN+rVV10": [1.61, 1.61, -0.4, 2.5, 4.5], "optB88-vdW": [1.51, 1.51, 0.7, 3.4, 5.2], "RPBE": [0.7, 0.7, 9.3, 10.5, 11.3], "log10_prefactor": 16.7}], "CH3*": [{"step": "CH3* → CH2* + H*", "rev-vdW-DF2": [0.02, 0.8, 5.5, 6.7, 7.6], "r²SCAN+rVV10": [0.04, 0.84, 5.0, 6.3, 7.3], "optB88-vdW": [0.06, 0.83, 5.1, 6.4, 7.4], "RPBE": [0.19, 0.89, 4.5, 5.9, 6.9], "bonds_at_the_saddle": "C–H 1.67 Å", "log10_prefactor": 13.7}, {"step": "CH3* → CH3(g)", "rev-vdW-DF2": [2.33, 2.33, -7.0, -2.9, -0.1], "r²SCAN+rVV10": [2.25, 2.25, -6.2, -2.2, 0.5], "optB88-vdW": [2.3, 2.3, -6.7, -2.7, 0.2], "RPBE": [1.8, 1.8, -1.4, 1.7, 3.9], "log10_prefactor": 17.5}], "(Cp)*": [{"step": "(Cp)* → cyclo[CCHCHCHCH]* + H*", "rev-vdW-DF2": [0.13, 1.44, -1.1, 1.3, 2.9], "r²SCAN+rVV10": [0.13, 1.53, -2.1, 0.5, 2.3], "optB88-vdW": [0.15, 1.53, -2.1, 0.5, 2.3], "RPBE": [0.32, 1.64, -3.3, -0.5, 1.4], "bonds_at_the_saddle": "C–H 1.67 Å", "log10_prefactor": 13.9}]}, "the_precursor_alone": {"about": "One dose and purge of the precursor on the clean face at 400 °C, in rev-vdW-DF2's simulation.", "gases_given_off_less_taken_up_per_nm2": {"H2(g)": 7.7, "Ti(CH3)2Cp2(g)": -1.3, "CH4(g)": 0.016}, "left_on_each_nm2": {"Si*": 3.4, "C2*": 3.0, "cyclo[CCCHCHCH]*": 1.3, "CCHC*": 0.52, "CCHCHC*": 0.26, "Ti(cyclo[CCHCHCHCH])*": 0.064}, "one_of_its_routes": "TiSi2(s) + Ti(CH3)2Cp2(g) → 2 TiSi(s) + 2 cyclo[CCCHCHCH]* + 5 H2(g) + C2*", "steps": [{"step": "Ti(CH3)2Cp2(g) → Ti(CH3)2Cp2*", "values": "as above"}, {"step": "Ti(CH3)2Cp2* → Ti(CH3)Cp2* + CH3*", "values": "as above"}, {"step": "Ti(CH3)Cp2* → Ti(CH3)(Cp)* + (Cp)*", "values": "as above"}, {"step": "Ti(CH3)(Cp)* → Ti(Cp)* + CH3*", "values": "as above"}, {"step": "CH3* → CH2* + H*", "times": "2", "values": "as above"}, {"step": "CH2* → CH* + H*", "times": "2", "rev-vdW-DF2": [0.16, 0.8, 5.6, 7.0, 7.9], "r²SCAN+rVV10": [0.13, 0.88, 4.8, 6.2, 7.3], "optB88-vdW": [0.1, 0.83, 5.3, 6.7, 7.6], "RPBE": [0.25, 0.82, 5.4, 6.7, 7.7], "bonds_at_the_saddle": "C–H 1.66 Å", "log10_prefactor": 13.9}, {"step": "CH* → C* + H*", "times": "2", "rev-vdW-DF2": [0.74, 1.53, -1.9, 0.7, 2.6], "r²SCAN+rVV10": [0.84, 1.72, -4.0, -1.0, 1.1], "optB88-vdW": [0.7, 1.61, -2.8, 0.0, 2.0], "RPBE": [0.85, 1.56, -2.3, 0.4, 2.3], "bonds_at_the_saddle": "C–H 1.71 Å", "log10_prefactor": 14.2}, {"step": "2 C* → C2*", "values": "as above"}, {"step": "Ti(Cp)* → Ti(cyclo[CCHCHCHCH])* + H*", "values": "as above"}, {"step": "Ti(cyclo[CCHCHCHCH])* → Ti* + cyclo[CCHCHCHCH]*", "values": "as above"}, {"step": "Ti* → Ti(s)", "values": "as above"}, {"step": "Ti(Cp)* + (Cp)* → TiCp2*", "values": "as above"}, {"step": "TiCp2* → Ti(cyclo[CCHCHCHCH])(Cp)* + H*", "values": "as above"}, {"step": "Ti(cyclo[CCHCHCHCH])(Cp)* → Ti(Cp)* + cyclo[CCHCHCHCH]*", "values": "as above"}, {"step": "cyclo[CCHCHCHCH]* → cyclo[CCCHCHCH]* + H*", "times": "2", "values": "as above"}, {"step": "2 H* → H2*", "times": "5", "rev-vdW-DF2": [0.09, 0.53, 7.7, 8.7, 9.4], "r²SCAN+rVV10": [0.08, 8.0, 8.9, 9.5], "optB88-vdW": [0.07, 0.58, 7.2, 8.2, 9.0], "RPBE": [0.02, 0.5, 8.0, 8.9, 9.6], "bonds_at_the_saddle": "H–H 1.12 Å", "log10_prefactor": 13.3}, {"step": "H2* → H2(g)", "times": "5", "rev-vdW-DF2": [0.39, 0.39, 10.4, 10.9, 11.3], "r²SCAN+rVV10": [0.43, 0.43, 9.9, 10.5, 11.0], "optB88-vdW": [0.38, 0.38, 10.4, 11.0, 11.3], "RPBE": [0.17, 0.17, 12.7, 12.8, 12.9], "log10_prefactor": 14.3}, {"step": "TiSi2(s) → TiSi(s) + Si*", "times": "2", "reaction_energy_eV": {"r²SCAN+rVV10": -0.6, "optB88-vdW": -0.61, "RPBE": -0.53}}, {"step": "1/2 Ti(s) + Si* → 1/2 TiSi2(s)", "times": "2", "values": "as above"}]}, "by_thermodynamics": {"about": "Each reactant's most favourable overall reaction by itself or with the film, whatever its rate, among the calculated solids and this network's gases, by rev-vdW-DF2's free energy at 300 °C.", "Ti(CH3)2Cp2": {"reaction": "11/3 TiSi2(s) + Ti(CH3)2Cp2(g) → 22/3 SiC(s) + 14/3 TiC(s) + 8 H2(g)", "electronic energy, and free energy at 200, 300 and 400 °C with each gas at 1 bar, in eV": {"rev-vdW-DF2": [-6.19, -11.1, -11.76, -12.43], "r²SCAN+rVV10": [-6.89, -11.8, -12.46, -13.13], "optB88-vdW": [-7.34, -12.25, -12.91, -13.58], "RPBE": [-2.27, -7.18, -7.84, -8.51]}, "agreement": "The functionals agree on the sign at 300 °C, where they differ by up to 5.07 eV, or 45% of its mean size."}, "SiH3Cl": {"reaction": "1/4 TiSi2(s) + SiH3Cl(g) → 3/2 Si(s) + 1/4 TiCl4(g) + 3/2 H2(g)", "electronic energy, and free energy at 200, 300 and 400 °C with each gas at 1 bar, in eV": {"rev-vdW-DF2": [-0.28, -0.62, -0.68, -0.75], "r²SCAN+rVV10": [-0.23, -0.58, -0.64, -0.7], "optB88-vdW": [-0.35, -0.69, -0.76, -0.82], "RPBE": [-0.1, -0.44, -0.5, -0.57]}, "agreement": "The functionals agree on the sign at 300 °C, where they differ by up to 0.26 eV, or 40% of its mean size."}}, "decomposition_in_the_gas": {"method": "Single points in Gaussian bases in our DFT code, on PBE0-D3(BJ) structures, for the single steps that a search with the learned potential OrbMol-v2 found likeliest. Saddles have transition-state theory's rates, and bonds that break without one a ceiling, from rejoining at every collision. The rates are for 10 Pa of the vapour in 100 Pa of N2, and are forward ones alone, so less is lost where the products rejoin. Surfaces, chains and routes of several steps aren't counted, and can be far faster. Against 5 measured rates of silanes' and aluminium alkyls' eliminations at high pressure, the rates were off by a mean factor of 18.1 in ωB97M-V, 19.8 in PBE0-D3(BJ) and 86.0 in r²SCAN-D4. As free-energy barriers, in ωB97M-V, 8 differences between them of over 0.2 eV (0.68 on average) were 29% off, and 100% had the right sign. So ωB97M-V missed our pass mark (tenfold, with differences under 50% off and 85% right in sign). No transition metal's rate was checked, nor the slowing at low pressure. These rates aren't in the simulation.", "Ti(CH3)2Cp2": {"fastest_at_400_°C": "Ti(CH3)2Cp2 → Ti(CH3)Cp2 + CH3", "log10 of a ceiling on the calculated channels' forward rate per second at 200, 300 and 400 °C": {"ωB97M-V": [1.0, 4.1, 6.0], "PBE0-D3(BJ)": [1.0, 4.1, 6.0], "r²SCAN-D4": [0.5, 3.6, 5.8], "ωB97M(2)": [-0.6, 2.1, 4.5], "CCSD(T)": [-0.4, 2.2, 4.4]}}, "SiH3Cl": {"fastest_at_400_°C": "SiH3Cl → SiHCl + H2", "log10 of the calculated channels' forward rate per second at 200, 300 and 400 °C": {"ωB97M-V": [-16.1, -11.2, -7.7], "PBE0-D3(BJ)": [-14.9, -10.2, -6.9], "r²SCAN-D4": [-14.4, -9.8, -6.6], "ωB97M(2)": [-17.2, -12.1, -8.5], "CCSD(T)": [-16.5, -11.5, -8.0]}}}}, "simulated_growth": {"about": "Simulated every 25 °C. Growth is the metal's atoms a nm² in the last cycle, and counts from 0.15. It's unlimited, as in chemical vapour deposition, if it's over 30 or if a dose of the precursor by itself still deposits over a quarter as much after 200 to 1,900 s of it, on the shared steps, which lack any traps or routes that this cycle's add. That deposit may then still be changing, by tenfold or more. What one reactant deposits otherwise is named at about that share, and etching is a net loss of the metal. Such rates assume an endless supply of gas. Self-limited growth needn't be saturated, since the cycle may clear the residues that stop a reactant by itself. A window is where growth is self-limited, the metal's share of the deposit is within 9 at.% of the film's, the precursor doesn't go on depositing with its residues, and no foreign solid is named. One is named only if it's favoured at the end of every dose (in unlimited growth, of the precursor's), among the elements and the incomplete set of compounds, nearly all binary, that were calculated. The face also has to hold over one atom a nm² of each of its foreign elements, even if only in whole ligands, so a solid may be favoured within a window too. Of several, the one that gains most for each of its atoms is named, though another may be more stable. All four functionals put every checked deposition from a halide, a carbonyl or RuO4 too far uphill, by about half of its enthalpy's mean size, so a lack of growth, or etching, may be false even where they agree.", "doubt": "The precursor's carbon has no sink in the model's main runs, so any that stays shuts the face, and limits the growth by assumption. A lack of deposition by the precursor alone, or a window's upper end, is therefore no sign that it's stable. In the other limit, if its carbon can also become graphite with no barrier, which may be too easy, the precursor alone first goes on depositing at 375 °C in rev-vdW-DF2. Only bare C atoms and chains become graphite, so any other fragments can jam the face, and delay that by over 100 K. Near or below the simulated amounts of Si*, DFT's layers rebuild the face or react, so their saturation is unsure, and a real face may go on reacting.", "rev-vdW-DF2": {"outcomes": {"50 to 650 °C": "no growth of TiSi2, with solid SiC favoured"}, "°C": [100, 150, 200, 250, 300, 350, 400], "Ti in a cycle": [0, 0, 0, 0, 0, 0, 0], "Si in a cycle": [0, 0, 0, 0, 0, 0, 0], "Ti from the precursor alone, with no sink for its carbon": [0, 0, 0, 0, 0.013, 0, 0], "Ti from the precursor alone, if its residues can form solids, and its carbon graphite, with no barrier": [0, 0, 0, 0, 0.013, 0.057, 0.48], "still_changing_in_the_last_cycle": "300 °C", "C left in broken ligands by its first dose": [12, 19, 20, 18, 18, 17, 16], "at_400_°C_where_the_cycles_give_no_growth": {"left_on_each_nm2": {"Si*": 17, "C2*": 7.8}, "most_limiting_step": "The face is still slowly filling with C, of which the doses remove less than they bring."}}, "r²SCAN+rVV10": {"outcomes": {"50 to 650 °C": "no growth of TiSi2, with solid SiC favoured"}, "°C": [100, 150, 200, 250, 300, 350, 400], "Ti in a cycle": [0, 0, 0, 0, 0, 0, 0], "Si in a cycle": [0, 0, 0, 0.0054, 0, 0, 0], "Ti from the precursor alone, with no sink for its carbon": [0, 0, 0, 0, 0.022, 0, 0], "Ti from the precursor alone, if its residues can form solids, and its carbon graphite, with no barrier": [0, 0, 0, 0, 0.021, 0, 0.16], "still_changing_in_the_last_cycle": "275 to 300 °C", "C left in broken ligands by its first dose": [14, 16, 20, 22, 25, 20, 18], "at_400_°C_where_the_cycles_give_no_growth": {"left_on_each_nm2": {"Si*": 17, "C2*": 7.1, "cyclo[CCCHCHCH]*": 0.47, "CCHCHC*": 0.2}}}, "optB88-vdW": {"outcomes": {"50 to 650 °C": "no growth of TiSi2, with solid SiC favoured"}, "°C": [100, 150, 200, 250, 300, 350, 400], "Ti in a cycle": [0, 0, 0, 0.0062, 0, 0, 0], "Si in a cycle": [0, 0, 0, 0.012, 0, 0, 0], "Ti from the precursor alone, with no sink for its carbon": [0, 0, 0, 0, 0.017, 0, 0], "Ti from the precursor alone, if its residues can form solids, and its carbon graphite, with no barrier": [0, 0, 0, 0, 0.018, 0.19, 0.94], "still_changing_in_the_last_cycle": "275 °C", "C left in broken ligands by its first dose": [14, 19, 20, 21, 20, 19, 18], "at_400_°C_where_the_cycles_give_no_growth": {"left_on_each_nm2": {"Si*": 17, "C2*": 7.6, "CCHCHC*": 0.42}}}, "RPBE": {"outcomes": {"50 to 650 °C": "no growth of TiSi2, with solid SiC favoured"}, "°C": [100, 150, 200, 250, 300, 350, 400], "Ti in a cycle": [0, 0, 0, 0, 0, 0, 0], "Si in a cycle": [0, 0, 0, 0, 0, 0, 0], "Ti from the precursor alone, with no sink for its carbon": [0, 0, 0, 0, 0.01, 0, 0], "Ti from the precursor alone, if its residues can form solids, and its carbon graphite, with no barrier": [0, 0, 0, 0, 0.012, 0, 0], "C left in broken ligands by its first dose": [4.7, 9.8, 8.1, 9.2, 9.8, 9.8, 9.1], "at_400_°C_where_the_cycles_give_no_growth": {"left_on_each_nm2": {"Si*": 15, "C2*": 3.2, "cyclo[CCCHCHCH]*": 0.47}}}, "rev-vdW-DF2, if every adsorbate crowds every other": {"50 °C": "no growth of TiSi2", "75 to 425 °C": "no growth of TiSi2, with solid SiC favoured", "450 to 650 °C": "no growth of TiSi2"}, "rev-vdW-DF2, if a metal atom can join or leave the film with one halogen, as at a kink": {"50 to 650 °C": "no growth of TiSi2, with solid SiC favoured"}}, "one_simulated_cycle": {"about": "Cycle 100 of rev-vdW-DF2's simulation at 400 °C, on each nm². Only the largest amounts are given.", "doses": [{"dose": "Ti(CH3)2Cp2", "gases_given_off_less_taken_up": {}, "left_after_its_purge": {"Si*": 17, "C2*": 7.8}, "change_in_solids": {}}, {"dose": "SiH3Cl", "gases_given_off_less_taken_up": {}, "left_after_its_purge": {"Si*": 17, "C2*": 7.8}, "change_in_solids": {}}]}, "simulated_window_up_to_400_°C": {"rev-vdW-DF2": "none", "r²SCAN+rVV10": "none", "optB88-vdW": "none", "RPBE": "none", "agreement": "No functional has one.", "rev-vdW-DF2, if every adsorbate crowds every other": "none", "rev-vdW-DF2, if the steps whose tops weren't found have no barrier": "none", "rev-vdW-DF2, if a metal atom can join or leave the film with one halogen, as at a kink": "none"}}